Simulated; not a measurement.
{"material": "amorphous Al₀.₅Si₀.₅O₀.₇N₀.₇ on GaN", "family": "amorphous insulators on GaN and silicon carbide", "design": {"channel": "GaN", "host": "Al", "guest": "Si", "share": 0.5, "nitrogen": 0.5}, "what": "one periodic stack of amorphous Al₀.₅Si₀.₅O₀.₇N₀.₇ and GaN(0001), with two interfaces", "formula": "Al29Ga120H18N165O43Si29", "method": "Quenched from the melt with the learned potential PET-MAD, and partly relaxed in r²SCAN with the channel's inner planes held. The barriers use this stack's line-up, HSE06 edges for the channel, and dielectric-dependent PBE0 edges for the vibrating glass. The channel is two mirrored halves, whose backs are capped with hydrogen and face each other across a gap.", "check_against_measurements": {"summary": "Barriers for holes were compared with 18 photoemission values from three groups, mostly of simple oxides on GaN. A change of insulator within one group's values was 0.63 eV off, against 1.03 eV for predicting no change, but among the metal oxides alone it was hardly better than predicting no change. Barriers for electrons failed the same check (1.6 eV off, no better than no change), and oxynitrides, the interface's own dipole and the other properties are unchecked.", "properties": {"barrier for holes": {"bar": "missed, with an error in a change of 0.63 eV, where 0.5 was allowed and predicting no change gives 1.03", "least_change_taken_as_resolved": "0.65 eV"}}, "failed": {"barrier for electrons": "an error in a change of 1.63 eV, against a bar of 0.50 and 1.60 for predicting no change"}}, "known_limit": "Against 12 measured cases on GaN and SiC, ten of this method's conduction edges were within about 0.8 eV, as often high as low. MgO's was about 3 eV too low, and that of an oxide of Al and Ti 1.5 eV too high. So a change in the barrier for electrons between insulators was no better than predicting none.", "caveats": ["By our own rule, a cell is partly crystallised if its cations' strongest Bragg peak is over half a perfect crystal's. Glassy ones have 0.15 to 0.4 of it, and some lie between.", "The hybrid's gaps of these glasses can miss those of real films by about 2 eV either way. Silica's is 9.9 eV against a measured 8.9 (Afanas'ev and Stesmans, 2000), and MgO's barriers on GaN are 2.3 eV for holes and 0.1 for electrons, against a measured 1.2 and 2.8 (Supardan and colleagues, 2019)."], "against_photoemission": "This very pair wasn't compared. In the check's Al₂O₃ on GaN, the insulator's conduction edge over the channel's valence edge is 0.13 eV above the median of 3 series of measurements (whose values span 0.8 eV), and the barrier for holes is within 0.1 eV of the median of 2 series of measurements (whose values span 0.8 eV). In the check's Al₀.₆₄Ti₀.₃₆O₁.₆₈ on GaN, the insulator's conduction edge over the channel's valence edge is 1.55 eV above one group's measured value, and the barrier for holes is 0.66 eV above one group's measured value. In the check's SiO₂ on GaN, the barrier for holes is within 0.1 eV of the median of 2 series of measurements (whose values span 1.2 eV). In the check's Si₃N₄ on GaN, the barrier for holes is 0.53 eV above one group's measured value. Nitrogen moves the valence edge, and this design may miss by another amount.", "quench_ps": 13.8, "partly_crystallised": false, "strongest_bragg_peak_of_the_cations": 0.245, "barriers_ev": {"electrons": 2.572, "holes": 0.128}, "r2scan_gap_at_one_k_point_ev": 0.085, "largest_force_left_ev_angstrom": 0.064, "structure_from_learned_potential": {"lattice_angstrom": [[9.567, 5.524, 0.0], [-9.567, 5.524, 0.0], [0.0, 0.0, 47.267]], "sites_fractional": [["Ga", 0.9871, 0.4927, 0.5949], ["Ga", 0.1592, 0.8312, 0.5937], ["Ga", 0.0056, 0.0132, 0.5968], ["Ga", 0.1669, 0.3419, 0.5899], ["Ga", 0.3263, 0.6769, 0.5879], ["Ga", 0.3265, 0.1697, 0.5953], ["Ga", 0.4913, 0.505, 0.596], ["Ga", 0.6735, 0.8455, 0.5917], ["Ga", 0.4993, 0.0101, 0.5938], ["Ga", 0.6569, 0.3364, 0.5956], ["Ga", 0.8293, 0.6667, 0.5938], ["Ga", 0.8286, 0.1683, 0.5948], ["N", 0.1495, 0.664, 0.5784], ["N", 0.3273, 0.9997, 0.5808], ["N", 0.166, 0.1725, 0.5796], ["N", 0.3351, 0.5107, 0.5786], ["N", 0.5032, 0.8441, 0.5806], ["N", 0.4911, 0.3391, 0.581], ["N", 0.6609, 0.6685, 0.5815], ["N", 0.8397, 0.0094, 0.5796], ["N", 0.6654, 0.1739, 0.58], ["N", 0.8258, 0.4999, 0.5804], ["N", 0.9947, 0.8391, 0.582], ["N", 0.9948, 0.3338, 0.5798], ["Ga", 0.1624, 0.6659, 0.5377], ["Ga", 0.3326, 0.0, 0.5391], ["Ga", 0.1666, 0.1662, 0.5386], ["Ga", 0.3349, 0.5007, 0.5377], ["Ga", 0.5019, 0.8363, 0.5383], ["Ga", 0.4989, 0.334, 0.5394], ["Ga", 0.6653, 0.6658, 0.5391], ["Ga", 0.8359, 0.0025, 0.5387], ["Ga", 0.6672, 0.1682, 0.539], ["Ga", 0.8322, 0.4994, 0.5391], ["Ga", 0.9991, 0.8346, 0.5395], ["Ga", 0.9983, 0.3333, 0.5385], ["N", 0.0, 0.5, 0.5251], ["N", 0.1667, 0.8333, 0.5251], ["N", 0.0, 0.0, 0.5251], ["N", 0.1667, 0.3333, 0.5251], ["N", 0.3333, 0.6667, 0.5251], ["N", 0.3333, 0.1667, 0.5251], ["N", 0.5, 0.5, 0.5251], ["N", 0.6667, 0.8333, 0.5251], ["N", 0.5, 0.0, 0.5251], ["N", 0.6667, 0.3333, 0.5251], ["N", 0.8333, 0.6667, 0.5251], ["N", 0.8333, 0.1667, 0.5251], ["Ga", 0.0, 0.5, 0.4837], ["Ga", 0.1667, 0.8333, 0.4837], ["Ga", 0.0, 0.0, 0.4837], ["Ga", 0.1667, 0.3333, 0.4837], ["Ga", 0.3333, 0.6667, 0.4837], ["Ga", 0.3333, 0.1667, 0.4837], ["Ga", 0.5, 0.5, 0.4837], ["Ga", 0.6667, 0.8333, 0.4837], ["Ga", 0.5, 0.0, 0.4837], ["Ga", 0.6667, 0.3333, 0.4837], ["Ga", 0.8333, 0.6667, 0.4837], ["Ga", 0.8333, 0.1667, 0.4837], ["N", 0.1667, 0.6667, 0.4702], ["N", 0.3333, 1.0, 0.4702], ["N", 0.1667, 0.1667, 0.4702], ["N", 0.3333, 0.5, 0.4702], ["N", 0.5, 0.8333, 0.4702], ["N", 0.5, 0.3333, 0.4702], ["N", 0.6667, 0.6667, 0.4702], ["N", 0.8333, 1.0, 0.4702], ["N", 0.6667, 0.1667, 0.4702], ["N", 0.8333, 0.5, 0.4702], ["N", 0.0, 0.8333, 0.4702], ["N", 1.0, 0.3333, 0.4702], ["Ga", 0.1667, 0.6667, 0.4288], ["Ga", 0.3333, 1.0, 0.4288], ["Ga", 0.1667, 0.1667, 0.4288], ["Ga", 0.3333, 0.5, 0.4288], ["Ga", 0.5, 0.8333, 0.4288], ["Ga", 0.5, 0.3333, 0.4288], ["Ga", 0.6667, 0.6667, 0.4288], ["Ga", 0.8333, 1.0, 0.4288], ["Ga", 0.6667, 0.1667, 0.4288], ["Ga", 0.8333, 0.5, 0.4288], ["Ga", 0.0, 0.8333, 0.4288], ["Ga", 1.0, 0.3333, 0.4288], ["N", 0.0, 0.5, 0.4152], ["N", 0.1667, 0.8333, 0.4152], ["N", 0.0, 0.0, 0.4152], ["N", 0.1667, 0.3333, 0.4152], ["N", 0.3333, 0.6667, 0.4152], ["N", 0.3333, 0.1667, 0.4152], ["N", 0.5, 0.5, 0.4152], ["N", 0.6667, 0.8333, 0.4152], ["N", 0.5, 0.0, 0.4152], ["N", 0.6667, 0.3333, 0.4152], ["N", 0.8333, 0.6667, 0.4152], ["N", 0.8333, 0.1667, 0.4152], ["Ga", 0.0, 0.5, 0.3738], ["Ga", 0.1667, 0.8333, 0.3738], ["Ga", 0.0, 0.0, 0.3738], ["Ga", 0.1667, 0.3333, 0.3738], ["Ga", 0.3333, 0.6667, 0.3738], ["Ga", 0.3333, 0.1667, 0.3738], ["Ga", 0.5, 0.5, 0.3738], ["Ga", 0.6667, 0.8333, 0.3738], ["Ga", 0.5, 0.0, 0.3738], ["Ga", 0.6667, 0.3333, 0.3738], ["Ga", 0.8333, 0.6667, 0.3738], ["Ga", 0.8333, 0.1667, 0.3738], ["N", 0.1667, 0.6667, 0.3603], ["N", 0.3333, 1.0, 0.3603], ["N", 0.1667, 0.1667, 0.3603], ["N", 0.3333, 0.5, 0.3603], ["N", 0.5, 0.8333, 0.3603], ["N", 0.5, 0.3333, 0.3603], ["N", 0.6667, 0.6667, 0.3603], ["N", 0.8333, 1.0, 0.3603], ["N", 0.6667, 0.1667, 0.3603], ["N", 0.8333, 0.5, 0.3603], ["N", 0.0, 0.8333, 0.3603], ["N", 1.0, 0.3333, 0.3603], ["H", 0.3333, 1.0, 0.3387], ["H", 0.1667, 0.1667, 0.3387], ["H", 0.3333, 0.5, 0.3387], ["H", 0.5, 0.8333, 0.3387], ["H", 0.6667, 0.6667, 0.3387], ["H", 0.6667, 0.1667, 0.3387], ["H", 0.8333, 0.5, 0.3387], ["H", 0.0, 0.8333, 0.3387], ["H", 1.0, 0.3333, 0.3387], ["Ga", 0.0098, 0.4995, 0.003], ["Ga", 0.1742, 0.8297, 0.0006], ["Ga", 0.0062, 0.9989, 0.0071], ["Ga", 0.168, 0.3316, 0.0031], ["Ga", 0.3433, 0.67, 0.0038], ["Ga", 0.3444, 0.1662, 0.9955], ["Ga", 0.5048, 0.4945, 0.9987], ["Ga", 0.6685, 0.8258, 0.002], ["Ga", 0.5017, 0.9945, 0.9986], ["Ga", 0.6748, 0.3357, 0.9981], ["Ga", 0.841, 0.6708, 0.0009], ["Ga", 0.8277, 0.1566, 0.9981], ["N", 0.1734, 0.6651, 0.0154], ["N", 0.3369, 0.9999, 0.0126], ["N", 0.1746, 0.1671, 0.0119], ["N", 0.3366, 0.4947, 0.0134], ["N", 0.5081, 0.8355, 0.0155], ["N", 0.5053, 0.3287, 0.0133], ["N", 0.6674, 0.6607, 0.0146], ["N", 0.8375, 0.9972, 0.0133], ["N", 0.6684, 0.1654, 0.0126], ["N", 0.8426, 0.5026, 0.014], ["N", 0.0087, 0.8344, 0.0142], ["N", 0.9973, 0.3218, 0.014], ["Ga", 0.1672, 0.6668, 0.0561], ["Ga", 0.3347, 0.001, 0.0541], ["Ga", 0.1703, 0.1681, 0.0556], ["Ga", 0.3352, 0.4998, 0.0554], ["Ga", 0.5012, 0.835, 0.0559], ["Ga", 0.5011, 0.3324, 0.0542], ["Ga", 0.666, 0.6651, 0.0553], ["Ga", 0.8322, 0.0003, 0.0557], ["Ga", 0.6663, 0.167, 0.0541], ["Ga", 0.8332, 0.4994, 0.055], ["Ga", 0.0007, 0.8311, 0.0561], ["Ga", 0.9985, 0.3312, 0.0556], ["N", 0.0, 0.5, 0.0685], ["N", 0.1667, 0.8333, 0.0685], ["N", 0.0, 0.0, 0.0685], ["N", 0.1667, 0.3333, 0.0685], ["N", 0.3333, 0.6667, 0.0685], ["N", 0.3333, 0.1667, 0.0685], ["N", 0.5, 0.5, 0.0685], ["N", 0.6667, 0.8333, 0.0685], ["N", 0.5, 0.0, 0.0685], ["N", 0.6667, 0.3333, 0.0685], ["N", 0.8333, 0.6667, 0.0685], ["N", 0.8333, 0.1667, 0.0685], ["Ga", 0.0, 0.5, 0.1099], ["Ga", 0.1667, 0.8333, 0.1099], ["Ga", 0.0, 0.0, 0.1099], ["Ga", 0.1667, 0.3333, 0.1099], ["Ga", 0.3333, 0.6667, 0.1099], ["Ga", 0.3333, 0.1667, 0.1099], ["Ga", 0.5, 0.5, 0.1099], ["Ga", 0.6667, 0.8333, 0.1099], ["Ga", 0.5, 0.0, 0.1099], ["Ga", 0.6667, 0.3333, 0.1099], ["Ga", 0.8333, 0.6667, 0.1099], ["Ga", 0.8333, 0.1667, 0.1099], ["N", 0.1667, 0.6667, 0.1234], ["N", 0.3333, 1.0, 0.1234], ["N", 0.1667, 0.1667, 0.1234], ["N", 0.3333, 0.5, 0.1234], ["N", 0.5, 0.8333, 0.1234], ["N", 0.5, 0.3333, 0.1234], ["N", 0.6667, 0.6667, 0.1234], ["N", 0.8333, 1.0, 0.1234], ["N", 0.6667, 0.1667, 0.1234], ["N", 0.8333, 0.5, 0.1234], ["N", 0.0, 0.8333, 0.1234], ["N", 1.0, 0.3333, 0.1234], ["Ga", 0.1667, 0.6667, 0.1648], ["Ga", 0.3333, 1.0, 0.1648], ["Ga", 0.1667, 0.1667, 0.1648], ["Ga", 0.3333, 0.5, 0.1648], ["Ga", 0.5, 0.8333, 0.1648], ["Ga", 0.5, 0.3333, 0.1648], ["Ga", 0.6667, 0.6667, 0.1648], ["Ga", 0.8333, 1.0, 0.1648], ["Ga", 0.6667, 0.1667, 0.1648], ["Ga", 0.8333, 0.5, 0.1648], ["Ga", 0.0, 0.8333, 0.1648], ["Ga", 1.0, 0.3333, 0.1648], ["N", 0.0, 0.5, 0.1784], ["N", 0.1667, 0.8333, 0.1784], ["N", 0.0, 0.0, 0.1784], ["N", 0.1667, 0.3333, 0.1784], ["N", 0.3333, 0.6667, 0.1784], ["N", 0.3333, 0.1667, 0.1784], ["N", 0.5, 0.5, 0.1784], ["N", 0.6667, 0.8333, 0.1784], ["N", 0.5, 0.0, 0.1784], ["N", 0.6667, 0.3333, 0.1784], ["N", 0.8333, 0.6667, 0.1784], ["N", 0.8333, 0.1667, 0.1784], ["Ga", 0.0, 0.5, 0.2198], ["Ga", 0.1667, 0.8333, 0.2198], ["Ga", 0.0, 0.0, 0.2198], ["Ga", 0.1667, 0.3333, 0.2198], ["Ga", 0.3333, 0.6667, 0.2198], ["Ga", 0.3333, 0.1667, 0.2198], ["Ga", 0.5, 0.5, 0.2198], ["Ga", 0.6667, 0.8333, 0.2198], ["Ga", 0.5, 0.0, 0.2198], ["Ga", 0.6667, 0.3333, 0.2198], ["Ga", 0.8333, 0.6667, 0.2198], ["Ga", 0.8333, 0.1667, 0.2198], ["N", 0.1667, 0.6667, 0.2333], ["N", 0.3333, 1.0, 0.2333], ["N", 0.1667, 0.1667, 0.2333], ["N", 0.3333, 0.5, 0.2333], ["N", 0.5, 0.8333, 0.2333], ["N", 0.5, 0.3333, 0.2333], ["N", 0.6667, 0.6667, 0.2333], ["N", 0.8333, 1.0, 0.2333], ["N", 0.6667, 0.1667, 0.2333], ["N", 0.8333, 0.5, 0.2333], ["N", 0.0, 0.8333, 0.2333], ["N", 1.0, 0.3333, 0.2333], ["H", 0.3333, 1.0, 0.2549], ["H", 0.1667, 0.1667, 0.2549], ["H", 0.3333, 0.5, 0.2549], ["H", 0.5, 0.8333, 0.2549], ["H", 0.6667, 0.6667, 0.2549], ["H", 0.6667, 0.1667, 0.2549], ["H", 0.8333, 0.5, 0.2549], ["H", 0.0, 0.8333, 0.2549], ["H", 1.0, 0.3333, 0.2549], ["O", 0.737, 0.573, 0.7697], ["O", 0.0173, 0.7377, 0.9178], ["N", 0.4842, 0.1509, 0.6814], ["Al", 0.6233, 0.1831, 0.8646], ["Al", 0.6757, 0.6955, 0.6433], ["N", 0.5915, 0.1609, 0.8251], ["Si", 0.9292, 0.3739, 0.7617], ["N", 0.4486, 0.6483, 0.7013], ["N", 0.8509, 0.0092, 0.6887], ["Si", 0.6016, 0.0208, 0.8095], ["O", 0.2847, 0.6779, 0.625], ["O", 0.7924, 0.3102, 0.7809], ["O", 0.4862, 0.4673, 0.7503], ["N", 0.6538, 0.3332, 0.7326], ["N", 0.0736, 0.5288, 0.8648], ["N", 0.0439, 0.2605, 0.8314], ["N", 0.74, 0.5653, 0.9156], ["Al", 0.3458, 0.7232, 0.7977], ["Al", 0.7932, 0.9588, 0.9379], ["Si", 0.709, 0.5323, 0.8798], ["Si", 0.0769, 0.9528, 0.7843], ["Si", 0.7993, 0.3684, 0.7066], ["O", 0.1394, 0.8057, 0.8606], ["O", 0.3493, 0.7714, 0.8748], ["O", 0.2036, 0.9604, 0.6853], ["O", 0.7953, 0.7575, 0.8212], ["Al", 0.168, 0.9826, 0.6497], ["O", 0.9027, 0.0201, 0.8641], ["Si", 0.8067, 0.6143, 0.8261], ["Al", 0.7031, 0.3477, 0.9162], ["Si", 0.6051, 0.4276, 0.758], ["Si", 0.217, 0.3495, 0.9047], ["O", 0.2851, 0.9155, 0.9152], ["Si", 0.141, 0.2985, 0.7496], ["N", 0.0373, 0.292, 0.6752], ["Si", 0.873, 0.1283, 0.8462], ["Si", 0.549, 0.289, 0.817], ["Si", 0.8077, 0.9029, 0.807], ["Si", 0.7587, 0.8576, 0.7053], ["Si", 0.4848, 0.1884, 0.6458], ["Si", 0.0746, 0.2082, 0.7993], ["N", 0.1927, 0.633, 0.9199], ["O", 0.4228, 0.2709, 0.8381], ["Si", 0.6089, 0.8746, 0.7589], ["Si", 0.1652, 0.7657, 0.9301], ["Al", 0.7422, 0.6077, 0.6996], ["O", 0.452, 0.7216, 0.7654], ["Al", 0.7941, 0.4813, 0.6503], ["O", 0.1365, 0.8136, 0.6349], ["O", 0.6697, 0.8404, 0.9634], ["N", 0.2398, 0.3762, 0.9423], ["N", 0.5861, 0.1632, 0.9193], ["Al", 0.9496, 0.347, 0.8841], ["N", 0.8361, 0.5188, 0.6892], ["N", 0.2774, 0.4901, 0.8799], ["Al", 0.4103, 0.5739, 0.7392], ["Si", 0.3774, 0.3344, 0.9415], ["O", 0.7913, 0.6322, 0.6336], ["O", 0.0416, 0.1702, 0.7296], ["O", 0.5936, 0.5683, 0.8694], ["Si", 0.9142, 0.3077, 0.655], ["Si", 0.4917, 0.8285, 0.6996], ["O", 0.7217, 0.7371, 0.6787], ["N", 0.2146, 0.2514, 0.7766], ["O", 0.5146, 0.0596, 0.6329], ["O", 0.6719, 0.4575, 0.8215], ["N", 0.7549, 0.0148, 0.8209], ["O", 0.4874, 0.6658, 0.9176], ["N", 0.3211, 0.1516, 0.6357], ["Al", 0.3056, 0.9032, 0.8758], ["Al", 0.5095, 0.29, 0.706], ["O", 0.649, 0.9512, 0.9199], ["O", 0.7372, 0.8624, 0.6296], ["N", 0.5198, 0.2769, 0.78], ["O", 0.0222, 0.2984, 0.7748], ["N", 0.3483, 0.1751, 0.9553], ["Al", 0.3333, 0.1832, 0.7656], ["O", 0.1695, 0.7973, 0.9632], ["O", 0.1998, 0.3782, 0.6281], ["O", 0.4277, 0.0838, 0.8728], ["Al", 0.22, 0.533, 0.9472], ["N", 0.8241, 0.1506, 0.6354], ["O", 0.3909, 0.8975, 0.7106], ["N", 0.9808, 0.7907, 0.7725], ["N", 0.4853, 0.5734, 0.6426], ["O", 0.3637, 0.668, 0.9656], ["Si", 0.8087, 0.7403, 0.7601], ["N", 0.959, 0.4743, 0.6369], ["Al", 0.8654, 0.0124, 0.6502], ["N", 0.6065, 0.0208, 0.7723], ["N", 0.7346, 0.3887, 0.9587], ["Si", 0.2326, 0.6195, 0.8855], ["Al", 0.6487, 0.0876, 0.6594], ["Si", 0.8803, 0.74, 0.9287], ["Al", 0.1669, 0.4502, 0.8404], ["Al", 0.4626, 0.5503, 0.8913], ["N", 0.8208, 0.6811, 0.9624], ["O", 0.0047, 0.5428, 0.764], ["N", 0.5582, 0.4651, 0.6946], ["N", 0.6309, 0.8801, 0.7236], ["O", 0.5633, 0.9117, 0.6708], ["N", 0.99, 0.0224, 0.8003], ["N", 0.8563, 0.6201, 0.8617], ["O", 0.3645, 0.1383, 0.7282], ["Si", 0.4592, 0.5209, 0.6795], ["Al", 0.5094, 0.7895, 0.9425], ["O", 0.2951, 0.3831, 0.6785], ["N", 0.2249, 0.4526, 0.7342], ["N", 0.8103, 0.151, 0.9563], ["O", 0.4709, 0.8681, 0.8171], ["N", 0.4931, 0.9721, 0.959], ["Si", 0.6918, 0.5214, 0.9507], ["Al", 0.6377, 0.2003, 0.763], ["Si", 0.0202, 0.6489, 0.8518], ["N", 0.6309, 0.3367, 0.6353], ["N", 0.8011, 0.7534, 0.7256], ["N", 0.9661, 0.6299, 0.8167], ["N", 0.3754, 0.3386, 0.9033], ["N", 0.7349, 0.838, 0.7746], ["Al", 0.1585, 0.2465, 0.6536], ["Al", 0.3541, 0.2009, 0.8718], ["Al", 0.8858, 0.3492, 0.9499], ["O", 0.049, 0.4651, 0.9655], ["N", 0.0426, 0.0493, 0.6391], ["Al", 0.1796, 0.4485, 0.6963], ["O", 0.2394, 0.0219, 0.7828], ["O", 0.1807, 0.09, 0.882], ["O", 0.88, 0.3844, 0.9142], ["N", 0.9066, 0.9047, 0.921], ["Al", 0.0066, 0.0097, 0.889], ["O", 0.0492, 0.2675, 0.8987], ["Al", 0.9232, 0.1827, 0.7055], ["Si", 0.6408, 0.0737, 0.9388], ["Si", 0.0469, 0.6764, 0.7844], ["O", 0.2719, 0.5647, 0.8156], ["Al", 0.1368, 0.6539, 0.6474], ["N", 0.8034, 0.207, 0.8661], ["Al", 0.3023, 0.5525, 0.6442], ["Si", 0.3519, 0.0185, 0.7008], ["N", 0.2089, 0.5897, 0.6737], ["N", 0.7754, 0.2513, 0.6794], ["Al", 0.4085, 0.0634, 0.9368], ["N", 0.8994, 0.3223, 0.7275], ["O", 0.6535, 0.359, 0.8802], ["O", 0.212, 0.7562, 0.7879], ["N", 0.5226, 0.4679, 0.9592]]}, "structure_after_r2scan": {"lattice_angstrom": [[9.567, 5.524, 0.0], [-9.567, 5.524, 0.0], [0.0, 0.0, 47.267]], "sites_fractional": [["Ga", 0.9872, 0.4915, 0.5948], ["Ga", 0.1596, 0.83, 0.5936], ["Ga", 0.0057, 0.0121, 0.5967], ["Ga", 0.1673, 0.3411, 0.5898], ["Ga", 0.3263, 0.6752, 0.5882], ["Ga", 0.3272, 0.1687, 0.5951], ["Ga", 0.4908, 0.5048, 0.5972], ["Ga", 0.6742, 0.844, 0.5918], ["Ga", 0.4997, 0.0091, 0.5938], ["Ga", 0.6567, 0.3358, 0.5953], ["Ga", 0.8292, 0.6653, 0.5938], ["Ga", 0.8285, 0.1669, 0.5947], ["N", 0.1497, 0.6633, 0.5782], ["N", 0.3278, 0.9984, 0.5806], ["N", 0.1663, 0.1717, 0.5794], ["N", 0.3356, 0.5101, 0.5785], ["N", 0.5036, 0.843, 0.5807], ["N", 0.4909, 0.3391, 0.581], ["N", 0.6611, 0.6673, 0.5813], ["N", 0.8398, 0.0084, 0.5794], ["N", 0.6656, 0.173, 0.5799], ["N", 0.8262, 0.4993, 0.5802], ["N", 0.995, 0.838, 0.5819], ["N", 0.9949, 0.3329, 0.5798], ["Ga", 0.1624, 0.6659, 0.5379], ["Ga", 0.3327, 0.9999, 0.5392], ["Ga", 0.1666, 0.1661, 0.5387], ["Ga", 0.3353, 0.5007, 0.5379], ["Ga", 0.5019, 0.8363, 0.5386], ["Ga", 0.4986, 0.3344, 0.5397], ["Ga", 0.665, 0.6653, 0.5393], ["Ga", 0.836, 0.0025, 0.5388], ["Ga", 0.6673, 0.1682, 0.5391], ["Ga", 0.8323, 0.4994, 0.5391], ["Ga", 0.9991, 0.8345, 0.5397], ["Ga", 0.9983, 0.3332, 0.5387], ["N", 0.0, 0.5, 0.5251], ["N", 0.1667, 0.8333, 0.5251], ["N", 0.0, 0.0, 0.5251], ["N", 0.1667, 0.3333, 0.5251], ["N", 0.3333, 0.6667, 0.5251], ["N", 0.3333, 0.1667, 0.5251], ["N", 0.5, 0.5, 0.5251], ["N", 0.6667, 0.8333, 0.5251], ["N", 0.5, 0.0, 0.5251], ["N", 0.6667, 0.3333, 0.5251], ["N", 0.8333, 0.6667, 0.5251], ["N", 0.8333, 0.1667, 0.5251], ["Ga", 0.0, 0.5, 0.4837], ["Ga", 0.1667, 0.8333, 0.4837], ["Ga", 0.0, 0.0, 0.4837], ["Ga", 0.1667, 0.3333, 0.4837], ["Ga", 0.3333, 0.6667, 0.4837], ["Ga", 0.3333, 0.1667, 0.4837], ["Ga", 0.5, 0.5, 0.4837], ["Ga", 0.6667, 0.8333, 0.4837], ["Ga", 0.5, 0.0, 0.4837], ["Ga", 0.6667, 0.3333, 0.4837], ["Ga", 0.8333, 0.6667, 0.4837], ["Ga", 0.8333, 0.1667, 0.4837], ["N", 0.1667, 0.6667, 0.4702], ["N", 0.3333, 1.0, 0.4702], ["N", 0.1667, 0.1667, 0.4702], ["N", 0.3333, 0.5, 0.4702], ["N", 0.5, 0.8333, 0.4702], ["N", 0.5, 0.3333, 0.4702], ["N", 0.6667, 0.6667, 0.4702], ["N", 0.8333, 1.0, 0.4702], ["N", 0.6667, 0.1667, 0.4702], ["N", 0.8333, 0.5, 0.4702], ["N", 0.0, 0.8333, 0.4702], ["N", 1.0, 0.3333, 0.4702], ["Ga", 0.1667, 0.6667, 0.4288], ["Ga", 0.3333, 1.0, 0.4288], ["Ga", 0.1667, 0.1667, 0.4288], ["Ga", 0.3333, 0.5, 0.4288], ["Ga", 0.5, 0.8333, 0.4288], ["Ga", 0.5, 0.3333, 0.4288], ["Ga", 0.6667, 0.6667, 0.4288], ["Ga", 0.8333, 1.0, 0.4288], ["Ga", 0.6667, 0.1667, 0.4288], ["Ga", 0.8333, 0.5, 0.4288], ["Ga", 0.0, 0.8333, 0.4288], ["Ga", 1.0, 0.3333, 0.4288], ["N", 0.0, 0.5, 0.4152], ["N", 0.1667, 0.8333, 0.4152], ["N", 0.0, 0.0, 0.4152], ["N", 0.1667, 0.3333, 0.4152], ["N", 0.3333, 0.6667, 0.4152], ["N", 0.3333, 0.1667, 0.4152], ["N", 0.5, 0.5, 0.4152], ["N", 0.6667, 0.8333, 0.4152], ["N", 0.5, 0.0, 0.4152], ["N", 0.6667, 0.3333, 0.4152], ["N", 0.8333, 0.6667, 0.4152], ["N", 0.8333, 0.1667, 0.4152], ["Ga", 0.0, 0.5, 0.3738], ["Ga", 0.1667, 0.8333, 0.3738], ["Ga", 0.0, 0.0, 0.3738], ["Ga", 0.1667, 0.3333, 0.3738], ["Ga", 0.3333, 0.6667, 0.3738], ["Ga", 0.3333, 0.1667, 0.3738], ["Ga", 0.5, 0.5, 0.3738], ["Ga", 0.6667, 0.8333, 0.3738], ["Ga", 0.5, 0.0, 0.3738], ["Ga", 0.6667, 0.3333, 0.3738], ["Ga", 0.8333, 0.6667, 0.3738], ["Ga", 0.8333, 0.1667, 0.3738], ["N", 0.1667, 0.6667, 0.3603], ["N", 0.3333, 1.0, 0.3603], ["N", 0.1667, 0.1667, 0.3603], ["N", 0.3333, 0.5, 0.3603], ["N", 0.5, 0.8333, 0.3603], ["N", 0.5, 0.3333, 0.3603], ["N", 0.6667, 0.6667, 0.3603], ["N", 0.8333, 1.0, 0.3603], ["N", 0.6667, 0.1667, 0.3603], ["N", 0.8333, 0.5, 0.3603], ["N", 0.0, 0.8333, 0.3603], ["N", 1.0, 0.3333, 0.3603], ["H", 0.3333, 1.0, 0.3387], ["H", 0.1667, 0.1667, 0.3387], ["H", 0.3333, 0.5, 0.3387], ["H", 0.5, 0.8333, 0.3387], ["H", 0.6667, 0.6667, 0.3387], ["H", 0.6667, 0.1667, 0.3387], ["H", 0.8333, 0.5, 0.3387], ["H", 0.0, 0.8333, 0.3387], ["H", 1.0, 0.3333, 0.3387], ["Ga", 0.0086, 0.4985, 0.0024], ["Ga", 0.1727, 0.828, 0.0], ["Ga", 0.0054, 0.9981, 0.0056], ["Ga", 0.167, 0.3305, 0.0023], ["Ga", 0.3428, 0.6684, 0.0032], ["Ga", 0.3432, 0.1643, 0.9952], ["Ga", 0.5037, 0.4924, 0.998], ["Ga", 0.668, 0.8247, 0.0014], ["Ga", 0.5, 0.992, 0.998], ["Ga", 0.6737, 0.3335, 0.9976], ["Ga", 0.8398, 0.6694, 0.0002], ["Ga", 0.8267, 0.1553, 0.9975], ["N", 0.1729, 0.6637, 0.015], ["N", 0.3356, 0.9978, 0.0124], ["N", 0.1742, 0.1664, 0.0118], ["N", 0.3361, 0.4934, 0.0132], ["N", 0.5073, 0.8338, 0.0152], ["N", 0.5047, 0.3274, 0.013], ["N", 0.6665, 0.6593, 0.0142], ["N", 0.8365, 0.9963, 0.0131], ["N", 0.6671, 0.1634, 0.0124], ["N", 0.8415, 0.5013, 0.0137], ["N", 0.0075, 0.8332, 0.0139], ["N", 0.9964, 0.3211, 0.0138], ["Ga", 0.1672, 0.6666, 0.0557], ["Ga", 0.3345, 0.0009, 0.0538], ["Ga", 0.1701, 0.1679, 0.0552], ["Ga", 0.335, 0.4995, 0.0551], ["Ga", 0.5012, 0.8349, 0.0556], ["Ga", 0.501, 0.3322, 0.0539], ["Ga", 0.6657, 0.6649, 0.0549], ["Ga", 0.8322, 0.0002, 0.0553], ["Ga", 0.666, 0.1667, 0.0538], ["Ga", 0.8332, 0.4994, 0.0547], ["Ga", 0.0007, 0.8314, 0.0556], ["Ga", 0.9984, 0.331, 0.0552], ["N", 0.0, 0.5, 0.0685], ["N", 0.1667, 0.8333, 0.0685], ["N", 0.0, 0.0, 0.0685], ["N", 0.1667, 0.3333, 0.0685], ["N", 0.3333, 0.6667, 0.0685], ["N", 0.3333, 0.1667, 0.0685], ["N", 0.5, 0.5, 0.0685], ["N", 0.6667, 0.8333, 0.0685], ["N", 0.5, 0.0, 0.0685], ["N", 0.6667, 0.3333, 0.0685], ["N", 0.8333, 0.6667, 0.0685], ["N", 0.8333, 0.1667, 0.0685], ["Ga", 0.0, 0.5, 0.1099], ["Ga", 0.1667, 0.8333, 0.1099], ["Ga", 0.0, 0.0, 0.1099], ["Ga", 0.1667, 0.3333, 0.1099], ["Ga", 0.3333, 0.6667, 0.1099], ["Ga", 0.3333, 0.1667, 0.1099], ["Ga", 0.5, 0.5, 0.1099], ["Ga", 0.6667, 0.8333, 0.1099], ["Ga", 0.5, 0.0, 0.1099], ["Ga", 0.6667, 0.3333, 0.1099], ["Ga", 0.8333, 0.6667, 0.1099], ["Ga", 0.8333, 0.1667, 0.1099], ["N", 0.1667, 0.6667, 0.1234], ["N", 0.3333, 1.0, 0.1234], ["N", 0.1667, 0.1667, 0.1234], ["N", 0.3333, 0.5, 0.1234], ["N", 0.5, 0.8333, 0.1234], ["N", 0.5, 0.3333, 0.1234], ["N", 0.6667, 0.6667, 0.1234], ["N", 0.8333, 1.0, 0.1234], ["N", 0.6667, 0.1667, 0.1234], ["N", 0.8333, 0.5, 0.1234], ["N", 0.0, 0.8333, 0.1234], ["N", 1.0, 0.3333, 0.1234], ["Ga", 0.1667, 0.6667, 0.1648], ["Ga", 0.3333, 1.0, 0.1648], ["Ga", 0.1667, 0.1667, 0.1648], ["Ga", 0.3333, 0.5, 0.1648], ["Ga", 0.5, 0.8333, 0.1648], ["Ga", 0.5, 0.3333, 0.1648], ["Ga", 0.6667, 0.6667, 0.1648], ["Ga", 0.8333, 1.0, 0.1648], ["Ga", 0.6667, 0.1667, 0.1648], ["Ga", 0.8333, 0.5, 0.1648], ["Ga", 0.0, 0.8333, 0.1648], ["Ga", 1.0, 0.3333, 0.1648], ["N", 0.0, 0.5, 0.1784], ["N", 0.1667, 0.8333, 0.1784], ["N", 0.0, 0.0, 0.1784], ["N", 0.1667, 0.3333, 0.1784], ["N", 0.3333, 0.6667, 0.1784], ["N", 0.3333, 0.1667, 0.1784], ["N", 0.5, 0.5, 0.1784], ["N", 0.6667, 0.8333, 0.1784], ["N", 0.5, 0.0, 0.1784], ["N", 0.6667, 0.3333, 0.1784], ["N", 0.8333, 0.6667, 0.1784], ["N", 0.8333, 0.1667, 0.1784], ["Ga", 0.0, 0.5, 0.2198], ["Ga", 0.1667, 0.8333, 0.2198], ["Ga", 0.0, 0.0, 0.2198], ["Ga", 0.1667, 0.3333, 0.2198], ["Ga", 0.3333, 0.6667, 0.2198], ["Ga", 0.3333, 0.1667, 0.2198], ["Ga", 0.5, 0.5, 0.2198], ["Ga", 0.6667, 0.8333, 0.2198], ["Ga", 0.5, 0.0, 0.2198], ["Ga", 0.6667, 0.3333, 0.2198], ["Ga", 0.8333, 0.6667, 0.2198], ["Ga", 0.8333, 0.1667, 0.2198], ["N", 0.1667, 0.6667, 0.2333], ["N", 0.3333, 1.0, 0.2333], ["N", 0.1667, 0.1667, 0.2333], ["N", 0.3333, 0.5, 0.2333], ["N", 0.5, 0.8333, 0.2333], ["N", 0.5, 0.3333, 0.2333], ["N", 0.6667, 0.6667, 0.2333], ["N", 0.8333, 1.0, 0.2333], ["N", 0.6667, 0.1667, 0.2333], ["N", 0.8333, 0.5, 0.2333], ["N", 0.0, 0.8333, 0.2333], ["N", 1.0, 0.3333, 0.2333], ["H", 0.3333, 1.0, 0.2549], ["H", 0.1667, 0.1667, 0.2549], ["H", 0.3333, 0.5, 0.2549], ["H", 0.5, 0.8333, 0.2549], ["H", 0.6667, 0.6667, 0.2549], ["H", 0.6667, 0.1667, 0.2549], ["H", 0.8333, 0.5, 0.2549], ["H", 0.0, 0.8333, 0.2549], ["H", 1.0, 0.3333, 0.2549], ["O", 0.738, 0.5692, 0.769], ["O", 0.0138, 0.7302, 0.9171], ["N", 0.4843, 0.1466, 0.6811], ["Al", 0.6226, 0.1778, 0.8632], ["Al", 0.6776, 0.6944, 0.6435], ["N", 0.5911, 0.1566, 0.824], ["Si", 0.9305, 0.3694, 0.7613], ["N", 0.4501, 0.6446, 0.7005], ["N", 0.8527, 0.0069, 0.6885], ["Si", 0.6017, 0.0159, 0.8089], ["O", 0.2807, 0.6717, 0.6248], ["O", 0.7943, 0.3067, 0.7805], ["O", 0.4884, 0.4643, 0.7488], ["N", 0.6548, 0.3296, 0.7322], ["N", 0.072, 0.5242, 0.864], ["N", 0.0434, 0.2575, 0.8306], ["N", 0.7371, 0.5565, 0.915], ["Al", 0.3457, 0.7185, 0.797], ["Al", 0.7923, 0.9537, 0.9369], ["Si", 0.706, 0.5251, 0.879], ["Si", 0.0772, 0.9477, 0.7842], ["Si", 0.8004, 0.3662, 0.7066], ["O", 0.1357, 0.8014, 0.8599], ["O", 0.3457, 0.7683, 0.8739], ["O", 0.2047, 0.9571, 0.685], ["O", 0.7941, 0.7521, 0.8203], ["Al", 0.168, 0.9803, 0.6498], ["O", 0.9033, 0.0156, 0.8631], ["Si", 0.8058, 0.6097, 0.8255], ["Al", 0.7006, 0.3426, 0.9154], ["Si", 0.6055, 0.4243, 0.7576], ["Si", 0.2154, 0.3481, 0.9042], ["O", 0.2812, 0.9119, 0.9146], ["Si", 0.1453, 0.2967, 0.7494], ["N", 0.0371, 0.2905, 0.675], ["Si", 0.8729, 0.1245, 0.8455], ["Si", 0.5483, 0.2846, 0.8165], ["Si", 0.8075, 0.8992, 0.8065], ["Si", 0.7606, 0.8556, 0.7054], ["Si", 0.4855, 0.1856, 0.6458], ["Si", 0.0747, 0.2037, 0.7989], ["N", 0.1921, 0.6307, 0.9193], ["O", 0.4209, 0.2655, 0.8373], ["Si", 0.6093, 0.8717, 0.7586], ["Si", 0.1626, 0.7617, 0.9296], ["Al", 0.7434, 0.6048, 0.6997], ["O", 0.452, 0.7184, 0.7645], ["Al", 0.7923, 0.4762, 0.6507], ["O", 0.1354, 0.8107, 0.6343], ["O", 0.6693, 0.8376, 0.9628], ["N", 0.2375, 0.3737, 0.9419], ["N", 0.5824, 0.1587, 0.9191], ["Al", 0.9473, 0.3428, 0.8835], ["N", 0.8386, 0.5174, 0.689], ["N", 0.2772, 0.4882, 0.8793], ["Al", 0.4121, 0.5717, 0.7388], ["Si", 0.3735, 0.3297, 0.941], ["O", 0.7901, 0.6281, 0.6331], ["O", 0.0499, 0.1688, 0.7288], ["O", 0.5908, 0.5615, 0.8687], ["Si", 0.913, 0.3047, 0.6551], ["Si", 0.4926, 0.8243, 0.6993], ["O", 0.7231, 0.7352, 0.6786], ["N", 0.216, 0.2475, 0.7763], ["O", 0.5179, 0.059, 0.6324], ["O", 0.6701, 0.4533, 0.8208], ["N", 0.7556, 0.012, 0.8201], ["O", 0.4894, 0.6641, 0.917], ["N", 0.322, 0.1467, 0.6351], ["Al", 0.3015, 0.8999, 0.8753], ["Al", 0.5102, 0.2866, 0.7059], ["O", 0.648, 0.9488, 0.9196], ["O", 0.7409, 0.8606, 0.6291], ["N", 0.5202, 0.2738, 0.7795], ["O", 0.0231, 0.2933, 0.774], ["N", 0.3445, 0.1704, 0.9549], ["Al", 0.3333, 0.178, 0.7657], ["O", 0.1663, 0.7946, 0.9627], ["O", 0.2007, 0.3766, 0.6277], ["O", 0.4279, 0.0792, 0.872], ["Al", 0.2179, 0.531, 0.9469], ["N", 0.8244, 0.148, 0.6351], ["O", 0.3909, 0.8931, 0.7099], ["N", 0.9819, 0.7867, 0.7718], ["N", 0.4863, 0.5724, 0.6416], ["O", 0.3632, 0.6652, 0.965], ["Si", 0.8092, 0.7373, 0.76], ["N", 0.9572, 0.4701, 0.6364], ["Al", 0.8668, 0.0107, 0.6503], ["N", 0.6058, 0.0179, 0.7715], ["N", 0.7325, 0.384, 0.9583], ["Si", 0.2306, 0.6167, 0.8848], ["Al", 0.6491, 0.0844, 0.6599], ["Si", 0.8771, 0.7333, 0.9279], ["Al", 0.1653, 0.4465, 0.8397], ["Al", 0.4622, 0.5481, 0.8907], ["N", 0.8187, 0.6761, 0.9616], ["O", 0.0044, 0.5383, 0.7631], ["N", 0.5606, 0.46, 0.6927], ["N", 0.6315, 0.8773, 0.7231], ["O", 0.5623, 0.9074, 0.6703], ["N", 0.9896, 0.0183, 0.7994], ["N", 0.8537, 0.6143, 0.861], ["O", 0.3649, 0.1347, 0.7278], ["Si", 0.4613, 0.5185, 0.6792], ["Al", 0.5091, 0.7863, 0.9419], ["O", 0.2959, 0.3842, 0.6773], ["N", 0.2276, 0.4499, 0.7336], ["N", 0.809, 0.1484, 0.9557], ["O", 0.4722, 0.8622, 0.8162], ["N", 0.4901, 0.9665, 0.9585], ["Si", 0.6897, 0.5155, 0.9503], ["Al", 0.6386, 0.1977, 0.7633], ["Si", 0.0178, 0.644, 0.8512], ["N", 0.6292, 0.3353, 0.6347], ["N", 0.8023, 0.7503, 0.7253], ["N", 0.9651, 0.6252, 0.816], ["N", 0.3708, 0.3327, 0.9028], ["N", 0.7351, 0.8351, 0.7739], ["Al", 0.158, 0.2462, 0.6537], ["Al", 0.3531, 0.1951, 0.871], ["Al", 0.8835, 0.346, 0.9493], ["O", 0.0464, 0.464, 0.9649], ["N", 0.0444, 0.0497, 0.6385], ["Al", 0.179, 0.4486, 0.6964], ["O", 0.2397, 0.0163, 0.7824], ["O", 0.1796, 0.0794, 0.8803], ["O", 0.8772, 0.3792, 0.9137], ["N", 0.9025, 0.8968, 0.9195], ["Al", 0.0057, 0.9992, 0.8874], ["O", 0.0489, 0.2663, 0.8979], ["Al", 0.9288, 0.1793, 0.7058], ["Si", 0.6387, 0.0704, 0.9386], ["Si", 0.047, 0.6718, 0.7837], ["O", 0.2694, 0.5591, 0.8146], ["Al", 0.1337, 0.6499, 0.6478], ["N", 0.8024, 0.2031, 0.8651], ["Al", 0.3011, 0.55, 0.6449], ["Si", 0.3523, 0.015, 0.7009], ["N", 0.2077, 0.5885, 0.6736], ["N", 0.7729, 0.2526, 0.6784], ["Al", 0.4053, 0.0584, 0.9366], ["N", 0.9002, 0.3173, 0.7269], ["O", 0.6514, 0.3521, 0.8792], ["O", 0.2124, 0.7514, 0.7866], ["N", 0.5201, 0.4634, 0.9585]]}, "definitions": "The barrier for holes is the channel's valence edge less the insulator's, and that for electrons is the insulator's conduction edge less the channel's. By our own rule, the glass's valence edge passes over one filled level for every 20 anions, which in oxides usually puts it 0.2 to 0.7 eV under the highest, and with nitrogen can put it further. Its conduction edge passes over up to as many empty levels that are spread over fewer than ten atoms.", "run_times": ["r²SCAN and HSE06 on the channel's crystal (4 atoms): 11 s on 16 vCPUs (Intel Xeon).", "melt, quench and vibrations of the glass with PET-MAD, 6 runs (125 atoms): 3,149 to 3,242 s each on 4 vCPUs (AMD EPYC).", "r²SCAN relaxation of the glass in the DFT code, 6 runs (125 atoms): 119 to 479 s each on 16 vCPUs (AMD EPYC).", "levels of the glass in the DFT code, once with HSE06 and twice with dielectric-dependent PBE0, 6 runs (125 atoms): 176 to 347 s each on 16 vCPUs (AMD EPYC, Intel Xeon).", "melt and quench of the insulator on the channel with PET-MAD, 10 runs (314 atoms): 801 to 1,731 s each on 16 vCPUs (AMD EPYC, Intel Xeon).", "r²SCAN relaxation of the stack in the DFT code, 10 runs (404 atoms): 348 to 858 s each on 16 vCPUs (AMD EPYC)."]}